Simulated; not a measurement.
{"series": "Guests put into the same voids of amorphous W₃₆Si₁₄N₅₀, in which only the guest changes", "guest": "Li", "host": "amorphous W₃₆Si₁₄N₅₀", "what": "One extra Li atom, put in turn into each cell's roomiest void and the roomiest that lies 4.5 Å or more from that, and the lowest way that was found out of the place in which it comes to rest. That can be the site of a host atom, which it has pushed away. These are single hops, often uphill or with neighbours moving too, and not a path across the film.", "method": "Plane-wave PAW DFT in our DFT code, in neutral cells at the host's own lattice, with a Gaussian smearing of 0.1 eV and no vibrational terms. r²SCAN relaxed the atoms to about 0.025 eV/Å, and ran climbing-image elastic bands to 0.06, at the one k-point (¼, ¼, ¼) and without the program's default test that a top has only one unstable direction. Its energies are single points with a search for lower electronic states, on a shifted 2×2×2 mesh, with a smooth cutoff centred on 510 eV, and are extrapolated to no smearing. PBEsol and RPBE have the same structures, scaled to the host's volume in that functional, with no relaxation or search of their own, so a very low barrier can come out negative. They start from r²SCAN's state, or for a foreign guest from V to Ni afresh, with a moment on it.", "search": "The learned potential PET-MAD-S 1.6 let the guest fall, up to six times, to any lower state that it found within 2 Å or behind a barrier under 0.3 eV. It then pulled it in up to 16 directions until it rested in a well 2 Å or more away, and relaxed up to six of those paths. r²SCAN ran up to four of the lowest. From r²SCAN's start, another learned potential then made bands to up to 32 points around the guest, and r²SCAN ran up to three of the lowest. Where r²SCAN met a lower start, both searches proposed again from there, for up to six rounds in all. r²SCAN's lowest band from the last start that moves the guest 1.8 Å or more is given, with any that ends in a well preferred.", "definitions": "The solution energy is the cell's with the guest, less the host's and that of an atom of the guest's element. Where the host relaxed to a lower state once the guest was taken out, that state is the reference (host_settled_by_eV). The barrier is the path's top over its start, and the top over the element is the sum of those two. Any settling of the glass along the path counts in its top and end. Where the guest's resting place includes the chief moves of a still lower state, which the same cell reached once a guest was taken out in another run, that one is the reference (host_settled_in_another_run_by_eV). An element's reference is its crystal, relaxed in each functional: body-centred cubic Li. A rate is (kT/h) exp(−barrier/kT), with that prefactor assumed, for a guest that is already at the start. It ignores the hop back, and so is no rate of diffusion. Neighbours lie within 0.45 Å of the sum of the two covalent radii. Charges and volumes are Bader's, and are null where the program warned of unstable basins at or beside the guest, and for Be, whose charges proved erratic. Moments are Hirshfeld's, and in a host that is otherwise no magnet a small one on the cell alone may be an artefact. atoms_near lists those within 3.6 Å of the guest, by their x, y and z from it in Å. band is at the one k-point, and gives each image's distance of the guest from its start in Å, and its energy in eV. Of the other bands, an unfinished one was usually stopped as too high, so its top is no saddle, and one to no well ends under 0.05 eV below its top. band's_warnings are the program's own codes. estimated_change_at_a_relaxed_volume_eV comes from the pressures and the bulk modulus, and isn't included in any value.", "lab_check": "This missed its check. It rests on three loose measurements of Cu's activation energy, with a mark of 25% on average. The last probably includes the energy of solution, and our mean top over the element is 58% under it. We found no value that we could use for amorphous Ta–N, Ta–Si–N, Ti–Si–N, W–N or a carbide. In 32 scored cases in metallic glasses the same barrier was on average 53% off, and too low in all. So these single hops' barriers and rates shouldn't be taken for those of long-range diffusion. No solution energy was checked.", "known_errors": "Sites differ, so in nitrides and carbides a case's mean solution energy has a standard error of about 0.24 eV (34% of its typical size), and its mean barrier one of 0.23 eV (18%). In other hosts those are 0.16 eV (26%) and 0.18 eV (16%). A missed path leaves a barrier too high, and a missed site leaves a solution energy too high and usually its barrier too low. A settling of the glass that no run exposed counts as binding, and leaves a solution energy too low. The later rounds of the search lowered the first round's top by over 0.1 eV in 161 of 791 voids. In 5% of hops the motion across the top is chiefly the host's, so the barrier of the guest's own step may differ. In 15 cases, a search twice as hard from another seed moved 90 solution energies by a mean of 0.24 eV (31% of their mean size): 22 down and 14 up by over 0.1 eV, and at worst by 2.0. It moved 88 barriers by a mean of 0.29 eV (22% of their mean size): 22 down and 24 up by over 0.1 eV, and at worst by 2.5. It moved those 15 cases' mean barriers by a mean of 0.16 eV (12% of their mean size). Going from the one k-point to the mesh moved 1309 barriers of voids and vacancies by a mean of 0.05 eV (5% of their mean size), and a 3×3×3 mesh then moved 16 voids' barriers by a mean of 0.02 eV (1% of their mean size). VASP's r²SCAN, on the same structures, differed from 23 barriers by a mean of 0.005 eV (0.5% of their mean size). The test of a top's order left 13 voids' barriers unchanged, 12 of them in metallic glasses. Three more, in trial cells of nitrides, gave no comparison, as the repeat found a lower start. No larger cell was tried.", "the_host": {"cells": "3 periodic cells with no surface, chosen from four or five for a low energy and no strong Bragg peak, though so small a cell can be partly ordered or demixed. Learned potentials quenched them from the melt (NEP89, under 1 GPa, at about 100 K/ps; PET-MAD-S 1.6 at about 200 K/ps), with springs to keep hot anions from pairing. The learned PET-MAD-S 1.6 annealed each briefly and kept whichever of 410 or more local disturbances, swaps of unlike atoms among them, lowered it, and r²SCAN relaxed it to about zero stress. Such a glass can still settle further, and a deposited film can be more porous, less pure or crystalline.", "atoms_in_a_cell": {"N": 56, "Si": 16, "W": 40}, "in_r²SCAN_without_spin": {"density_g_cm3": 10.64, "one_cell's_rough_bulk_modulus_GPa": 210, "states_at_the_Fermi_level_per_eV_and_atom": 0.23}}, "over_the_voids": {"solution_energy_eV": {"count": 6, "mean": {"r²SCAN": -1.75, "PBEsol": -1.73, "RPBE": -1.45}, "r²SCAN's_range": [-1.55], "r²SCAN's_standard_error": 0.09, "methods'_agreement_beyond_0.05_eV": {"on_each_member's_sign": {"agree": 6, "disagree": 0}, "on_each_pair's_order": {"agree": 10, "disagree": 1, "too_close_to_tell": 4}}}, "barrier_eV": {"count": 6, "mean": {"r²SCAN": 1.35, "PBEsol": 1.28, "RPBE": 1.21}, "r²SCAN's_range": [0.43], "r²SCAN's_standard_error": 0.27, "methods'_agreement_beyond_0.05_eV": {"on_each_member's_sign": {"agree": 6, "disagree": 0}, "on_each_pair's_order": {"agree": 14, "disagree": 1}}}, "top_over_the_element_eV": {"count": 6, "mean": {"r²SCAN": -0.4, "PBEsol": -0.46, "RPBE": -0.24}, "r²SCAN's_range": [-1.46], "r²SCAN's_standard_error": 0.26, "methods'_agreement_beyond_0.05_eV": {"on_each_member's_sign": {"agree": 4, "disagree": 1, "too_close_to_tell": 1}, "on_each_pair's_order": {"agree": 14, "disagree": 1}}}}, "voids": [{"cell": 1, "solution_energy_eV": {"r²SCAN": -1.9, "PBEsol": -1.84, "RPBE": -1.5}, "barrier_eV": {"r²SCAN": 1.12, "PBEsol": 1.04, "RPBE": 0.82}, "top_over_the_element_eV": {"r²SCAN": -0.77, "PBEsol": -0.8, "RPBE": -0.68}, "end_over_start_eV": {"r²SCAN": 1.05, "PBEsol": 0.93, "RPBE": 0.9}, "log10_of_the_hop's_rate_per_s": {"100 °C": {"r²SCAN": -2.3, "PBEsol": -1.1, "RPBE": 1.8, "spread": 4.1}, "400 °C": {"r²SCAN": 4.7, "PBEsol": 5.4, "RPBE": 7.0, "spread": 2.3}}, "in_r²SCAN": {"start's_distance_from_the_void_Å": 2.1, "at_the_start": {"neighbours": {"N": {"count": 3, "shortest_Å": 2.08, "mean_Å": 2.15}, "W": {"count": 2, "shortest_Å": 2.8, "mean_Å": 3.06}}, "charge_e": 0.91, "volume_Å³": 4.1, "moment_μB": 0.0, "atoms_near": "N 0.38 -2.01 -0.37; N 0.09 0.98 -1.94; N 0.70 1.79 1.03; N -1.66 2.08 -0.51; W 0.39 2.64 -0.87; N -2.92 -0.28 0.99; Si 1.62 -2.39 -1.46; W -0.87 -3.18 0.34; W -1.42 0.15 -3.08; N -0.04 0.29 3.44; N 1.78 -1.26 -2.79; W -0.95 3.17 1.34"}, "host_atoms_displaced_over_1_Å_at_the_start": {}, "rise_in_the_cell's_pressure_on_insertion_GPa": -0.24, "estimated_change_at_a_relaxed_volume_eV": {"solution_energy": 0.0, "barrier": -0.02}, "at_the_top": {"neighbours": {"N": {"count": 4, "shortest_Å": 1.94, "mean_Å": 2.16}, "Si": {"count": 2, "shortest_Å": 2.7, "mean_Å": 2.77}, "W": {"count": 3, "shortest_Å": 2.57, "mean_Å": 2.73}}, "charge_e": 0.88, "volume_Å³": 3.2, "moment_μB": 0.0, "cell's_moment_μB": 0.2}, "moving_most_across_the_top": "the guest", "at_the_end": {"neighbours": {"N": {"count": 4, "shortest_Å": 1.98, "mean_Å": 2.14}, "Si": {"count": 1, "shortest_Å": 2.78, "mean_Å": 2.78}, "W": {"count": 6, "shortest_Å": 2.71, "mean_Å": 2.94}}, "charge_e": 0.88, "volume_Å³": 3.0, "moment_μB": 0.0}, "jump_Å": 3.72, "neighbours_left_behind": 3, "other_atoms_that_moved_over_1_Å": [], "band": [[0.0, 0.0], [0.1, -0.01], [0.9, 0.3], [1.6, 0.88], [2.4, 1.12], [3.0, 1.11], [3.7, 1.04]], "band's_warnings": ["neb_end_point"], "other_bands'_tops_eV": ["1.16", "1.22"], "moved_with_spin": false, "rise_in_the_cell's_pressure_from_start_to_top_GPa": 1.3}}, {"cell": 1, "solution_energy_eV": {"r²SCAN": -1.55, "PBEsol": -1.57, "RPBE": -1.24}, "barrier_eV": {"r²SCAN": 1.07, "PBEsol": 1.06, "RPBE": 0.92}, "top_over_the_element_eV": {"r²SCAN": -0.48, "PBEsol": -0.51}, "end_over_start_eV": {"r²SCAN": 0.79, "PBEsol": 0.76, "RPBE": 0.65}, "log10_of_the_hop's_rate_per_s": {"100 °C": {"r²SCAN": -1.6, "PBEsol": -1.5, "RPBE": 0.5, "spread": 2.1}, "400 °C": {"r²SCAN": 5.1, "PBEsol": 5.2, "RPBE": 6.3, "spread": 1.2}}, "in_r²SCAN": {"start's_distance_from_the_void_Å": 0.4, "at_the_start": {"neighbours": {"N": {"count": 4, "shortest_Å": 1.99, "mean_Å": 2.19}, "Si": {"count": 1, "shortest_Å": 2.8, "mean_Å": 2.8}, "W": {"count": 2, "shortest_Å": 2.79, "mean_Å": 2.89}}, "charge_e": 0.89, "volume_Å³": 3.3, "moment_μB": 0.0}, "host_atoms_displaced_over_1_Å_at_the_start": {}, "rise_in_the_cell's_pressure_on_insertion_GPa": -0.02, "estimated_change_at_a_relaxed_volume_eV": {"solution_energy": 0.0, "barrier": -0.02}, "at_the_top": {"neighbours": {"N": {"count": 3, "shortest_Å": 1.85, "mean_Å": 2.01}, "Si": {"count": 1, "shortest_Å": 2.19, "mean_Å": 2.19}, "W": {"count": 5, "shortest_Å": 2.56, "mean_Å": 3.06}}, "charge_e": 0.85, "volume_Å³": 2.9, "moment_μB": 0.0}, "moving_most_across_the_top": "the guest", "at_the_end": {"neighbours": {"N": {"count": 4, "shortest_Å": 1.92, "mean_Å": 2.13}, "Si": {"count": 1, "shortest_Å": 2.36, "mean_Å": 2.36}, "W": {"count": 4, "shortest_Å": 2.53, "mean_Å": 2.7}}, "charge_e": 0.84, "volume_Å³": 2.7, "moment_μB": 0.0}, "jump_Å": 4.25, "neighbours_left_behind": 7, "other_atoms_that_moved_over_1_Å": [], "band": [[0.0, 0.0], [0.7, 0.13], [1.2, 0.28], [1.9, 0.52], [2.5, 0.64], [3.0, 0.63], [3.2, 0.85], [3.6, 1.07], [3.8, 1.02], [4.2, 0.8]], "other_bands'_tops_eV": ["1.07", "0.64 (to no well)", "1.75 (unfinished)"], "moved_with_spin": false, "rise_in_the_cell's_pressure_from_start_to_top_GPa": 0.96}}, {"cell": 2, "solution_energy_eV": {"r²SCAN": -1.89, "PBEsol": -1.87, "RPBE": -1.56}, "barrier_eV": {"r²SCAN": 0.43, "PBEsol": 0.4, "RPBE": 0.38}, "top_over_the_element_eV": {"r²SCAN": -1.46, "PBEsol": -1.47, "RPBE": -1.18}, "end_over_start_eV": {"r²SCAN": 0.37, "PBEsol": 0.34}, "log10_of_the_hop's_rate_per_s": {"100 °C": {"r²SCAN": 7.1, "PBEsol": 7.5, "RPBE": 7.8, "spread": 0.7}, "400 °C": {"r²SCAN": 9.9, "PBEsol": 10.1, "RPBE": 10.3, "spread": 0.4}}, "host_settled_by_eV": {"r²SCAN": 0.11}, "in_r²SCAN": {"start's_distance_from_the_void_Å": 1.9, "at_the_start": {"neighbours": {"N": {"count": 4, "shortest_Å": 2.03, "mean_Å": 2.21}, "Si": {"count": 2, "shortest_Å": 2.68, "mean_Å": 2.71}, "W": {"count": 5, "shortest_Å": 2.98, "mean_Å": 3.14}}, "charge_e": 0.89, "volume_Å³": 3.3, "moment_μB": 0.0, "atoms_near": "N 0.02 1.38 -1.48; N 1.14 -1.25 1.37; N -2.12 0.85 -0.07; N -1.33 -1.94 -0.16; N 1.48 1.81 0.89; Si -1.67 1.17 -1.74; Si -2.59 -0.77 0.39; W 0.66 -2.90 0.04; W 1.69 0.49 2.41; W 0.40 3.17 -0.22; W 2.84 1.43 -0.52; W 3.03 -1.20 0.45; Si 0.49 -2.11 2.82; W -2.01 2.82 0.81; N -2.17 -0.06 -2.82; Si 0.95 2.19 -2.69"}, "host_atoms_displaced_over_1_Å_at_the_start": {}, "rise_in_the_cell's_pressure_on_insertion_GPa": 0.12, "estimated_change_at_a_relaxed_volume_eV": {"solution_energy": 0.0, "barrier": 0.0}, "at_the_top": {"neighbours": {"N": {"count": 1, "shortest_Å": 1.95, "mean_Å": 1.95}, "Si": {"count": 1, "shortest_Å": 2.81, "mean_Å": 2.81}, "W": {"count": 4, "shortest_Å": 2.78, "mean_Å": 3.05}}, "charge_e": 0.89, "volume_Å³": 3.8, "moment_μB": 0.0}, "moving_most_across_the_top": "the guest", "at_the_end": {"neighbours": {"N": {"count": 2, "shortest_Å": 2.03, "mean_Å": 2.08}, "W": {"count": 4, "shortest_Å": 3.01, "mean_Å": 3.15}}, "charge_e": 0.89, "volume_Å³": 3.7, "moment_μB": 0.0}, "jump_Å": 2.04, "neighbours_left_behind": 7, "other_atoms_that_moved_over_1_Å": [], "band": [[0.0, 0.0], [0.4, 0.06], [0.8, 0.24], [1.1, 0.41], [1.5, 0.47], [1.7, 0.44], [2.0, 0.4]], "other_bands'_tops_eV": ["0.47", "1.21 (unfinished)", "1.88 (unfinished)"], "moved_with_spin": false, "rise_in_the_cell's_pressure_from_start_to_top_GPa": 0.05}}, {"cell": 2, "solution_energy_eV": {"r²SCAN": -1.56, "PBEsol": -1.81, "RPBE": -1.44}, "barrier_eV": {"r²SCAN": 1.66, "PBEsol": 1.66, "RPBE": 1.75}, "top_over_the_element_eV": {"r²SCAN": 0.1, "PBEsol": -0.15, "RPBE": 0.31}, "end_over_start_eV": {"r²SCAN": 0.55, "PBEsol": 0.54, "RPBE": 0.58}, "log10_of_the_hop's_rate_per_s": {"100 °C": {"r²SCAN": -9.6, "PBEsol": -9.5, "RPBE": -10.8, "spread": 1.3}, "400 °C": {"r²SCAN": 0.7, "PBEsol": 0.7, "RPBE": 0.0, "spread": 0.7}}, "in_r²SCAN": {"start's_distance_from_the_void_Å": 1.1, "at_the_start": {"neighbours": {"N": {"count": 5, "shortest_Å": 2.06, "mean_Å": 2.18}, "Si": {"count": 1, "shortest_Å": 2.61, "mean_Å": 2.61}, "W": {"count": 6, "shortest_Å": 2.82, "mean_Å": 3.04}}, "charge_e": null, "moment_μB": 0.0}, "host_atoms_displaced_over_1_Å_at_the_start": {}, "rise_in_the_cell's_pressure_on_insertion_GPa": 0.67, "estimated_change_at_a_relaxed_volume_eV": {"solution_energy": 0.0, "barrier": 0.0}, "at_the_top": {"neighbours": {"N": {"count": 3, "shortest_Å": 1.8, "mean_Å": 1.86}, "Si": {"count": 1, "shortest_Å": 2.29, "mean_Å": 2.29}, "W": {"count": 3, "shortest_Å": 2.36, "mean_Å": 2.44}}, "charge_e": 0.84, "volume_Å³": 2.5, "moment_μB": 0.0}, "moving_most_across_the_top": "the guest", "at_the_end": {"neighbours": {"N": {"count": 4, "shortest_Å": 1.95, "mean_Å": 2.12}, "Si": {"count": 1, "shortest_Å": 2.82, "mean_Å": 2.82}, "W": {"count": 6, "shortest_Å": 2.56, "mean_Å": 2.86}}, "charge_e": 0.86, "volume_Å³": 2.9, "moment_μB": 0.0}, "jump_Å": 3.88, "neighbours_left_behind": 9, "other_atoms_that_moved_over_1_Å": [], "band": [[0.0, 0.0], [0.0, 0.06], [0.6, 0.14], [1.3, 0.34], [1.9, 1.19], [2.5, 1.65], [3.2, 1.2], [3.8, 0.63], [3.9, 0.54]], "other_bands'_tops_eV": ["1.65", "1.65", "1.85", "1.81 (unfinished)", "2.18 (unfinished)", "2.18 (unfinished)"], "moved_with_spin": false, "rise_in_the_cell's_pressure_from_start_to_top_GPa": -0.19}}, {"cell": 3, "barrier_eV": {"PBEsol": 2.14, "RPBE": 2.07}, "end_over_start_eV": {"PBEsol": 1.51, "RPBE": 1.4}, "log10_of_the_hop's_rate_per_s": {"100 °C": {"r²SCAN": -19.0, "PBEsol": -16.0, "RPBE": -15.1, "spread": 3.9}, "400 °C": {"r²SCAN": -4.5, "PBEsol": -2.9, "RPBE": -2.4, "spread": 2.1}}, "host_settled_by_eV": {"r²SCAN": 0.29}, "in_r²SCAN": {"start's_distance_from_the_void_Å": 1.4, "at_the_start": {"neighbours": {"N": {"count": 4, "shortest_Å": 2.13, "mean_Å": 2.2}, "W": {"count": 5, "shortest_Å": 2.89, "mean_Å": 3.09}}, "charge_e": 0.91, "volume_Å³": 3.5, "moment_μB": 0.0}, "host_atoms_displaced_over_1_Å_at_the_start": {}, "rise_in_the_cell's_pressure_on_insertion_GPa": 0.03, "estimated_change_at_a_relaxed_volume_eV": {"solution_energy": 0.0, "barrier": -0.02}, "at_the_top": {"neighbours": {"N": {"count": 3, "shortest_Å": 1.78, "mean_Å": 1.91}, "W": {"count": 4, "shortest_Å": 2.45, "mean_Å": 2.53}}, "charge_e": 0.84, "volume_Å³": 2.7, "moment_μB": 0.0}, "moving_most_across_the_top": "the guest", "at_the_end": {"neighbours": {"N": {"count": 3, "shortest_Å": 1.92, "mean_Å": 2.01}, "Si": {"count": 1, "shortest_Å": 2.28, "mean_Å": 2.28}, "W": {"count": 7, "shortest_Å": 2.55, "mean_Å": 2.82}}, "charge_e": 0.84, "volume_Å³": 2.7, "moment_μB": 0.0}, "jump_Å": 4.0, "neighbours_left_behind": 6, "other_atoms_that_moved_over_1_Å": [], "band": [[0.0, 0.0], [0.5, 0.24], [1.1, 0.86], [1.8, 1.16], [2.2, 1.21], [2.6, 1.99], [3.0, 2.34], [3.5, 1.94], [4.0, 1.66]], "other_bands'_tops_eV": ["1.16 (to no well)", "3.07 (unfinished)"], "moved_with_spin": false, "rise_in_the_cell's_pressure_from_start_to_top_GPa": 0.72}}, {"cell": 3, "solution_energy_eV": {"r²SCAN": -1.58, "PBEsol": -1.35, "RPBE": -1.31}, "barrier_eV": {"r²SCAN": 1.44, "PBEsol": 1.36, "RPBE": 1.3}, "top_over_the_element_eV": {"r²SCAN": -0.13, "PBEsol": 0.01, "RPBE": -0.01}, "end_over_start_eV": {"r²SCAN": 0.89, "PBEsol": 0.76, "RPBE": 0.75}, "log10_of_the_hop's_rate_per_s": {"100 °C": {"r²SCAN": -6.6, "PBEsol": -5.5, "RPBE": -4.6, "spread": 2.0}, "400 °C": {"r²SCAN": 2.3, "PBEsol": 2.9, "RPBE": 3.4, "spread": 1.1}}, "host_settled_in_another_run_by_eV": {"r²SCAN": 0.83}, "in_r²SCAN": {"start's_distance_from_the_void_Å": 2.6, "at_the_start": {"neighbours": {"N": {"count": 4, "shortest_Å": 2.04, "mean_Å": 2.2}, "Si": {"count": 1, "shortest_Å": 2.64, "mean_Å": 2.64}, "W": {"count": 5, "shortest_Å": 2.74, "mean_Å": 3.09}}, "charge_e": 0.9, "volume_Å³": 3.4, "moment_μB": 0.0}, "host_atoms_displaced_over_1_Å_at_the_start": {"Si": 1}, "rise_in_the_cell's_pressure_on_insertion_GPa": 1.15, "estimated_change_at_a_relaxed_volume_eV": {"solution_energy": -0.06, "barrier": -0.06}, "at_the_top": {"neighbours": {"N": {"count": 4, "shortest_Å": 1.83, "mean_Å": 2.0}, "Si": {"count": 2, "shortest_Å": 2.24, "mean_Å": 2.29}, "W": {"count": 3, "shortest_Å": 2.51, "mean_Å": 2.78}}, "charge_e": 0.85, "volume_Å³": 2.6, "moment_μB": 0.0}, "moving_most_across_the_top": "the guest", "at_the_end": {"neighbours": {"N": {"count": 4, "shortest_Å": 1.87, "mean_Å": 1.96}, "Si": {"count": 2, "shortest_Å": 2.65, "mean_Å": 2.75}, "W": {"count": 7, "shortest_Å": 2.49, "mean_Å": 2.82}}, "charge_e": 0.85, "volume_Å³": 2.5, "moment_μB": 0.0}, "jump_Å": 3.16, "neighbours_left_behind": 6, "other_atoms_that_moved_over_1_Å": [], "band": [[0.0, 0.0], [0.4, 0.07], [0.8, 0.36], [1.2, 0.85], [1.5, 1.24], [2.0, 1.44], [2.4, 1.31], [2.8, 1.07], [3.2, 0.93]], "other_bands'_tops_eV": ["1.44", "1.44", "3.08 (unfinished)", "4.50 (unfinished)"], "moved_with_spin": false, "rise_in_the_cell's_pressure_from_start_to_top_GPa": 0.68}}], "run_times": ["a search for paths on the learned potential PET-MAD-S 1.6 (113 atoms): 3,283 s on 16 vCPUs (AMD EPYC).", "r²SCAN relaxations and elastic bands in our DFT code, for a guest in a void, 20 runs (113 atoms): 17 to 160 s each on one H100.", "searches for saddles and their ends with a learned potential, and not DFT, 11 runs (113 atoms): 20 to 68 s each on one shared H100.", "searches for lower electronic states, and single points in r²SCAN, PBEsol and RPBE, in our DFT code, 10 runs (112 to 113 atoms): 29 to 112 s each on one H100.", "a search for paths on the learned potential PET-MAD-S 1.6, 4 runs (113 atoms): 1,655 to 3,534 s each on 4 vCPUs (AMD EPYC).", "r²SCAN relaxation of an element's crystal in our DFT code (1 atoms): 8 s on 8 vCPUs (AMD EPYC).", "PBEsol relaxation of an element's crystal in our DFT code (1 atoms): 7 s on 8 vCPUs (AMD EPYC).", "RPBE relaxation of an element's crystal in our DFT code (1 atoms): 6 s on 8 vCPUs (AMD EPYC).", "searches for lower electronic states, and single points in r²SCAN, PBEsol and RPBE, in our DFT code, 2 runs (112 atoms): 36 to 47 s each on one H200."]}